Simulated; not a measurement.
{"material": "amorphous Pr₀.₇Ga₀.₃O₁.₅ on Ge", "family": "amorphous insulators on silicon, germanium and other cubic channels", "design": {"channel": "Ge", "host": "Pr", "guest": "Ga", "share": 0.3, "nitrogen": 0}, "what": "one periodic stack of amorphous Pr₀.₇Ga₀.₃O₁.₅ and Ge(001), with two interfaces", "formula": "Ga15Pr35Ge88O91", "method": "A stack is periodic, with two abrupt interfaces on Ge(001), and has no native oxide, interlayer, hydrogen or fixed charge. The insulator has just enough extra anions to take the electrons of the faces' cut bonds. The insulator was melted and quenched between the faces by the learned potential PET-MAD, with every mass set to 25 u, under restraints that keep the channel whole, its back bonds free of anions, the anions apart and the film unpolarised. Then r²SCAN relaxed it for up to about eight steps at one k-point, with the channel's inner planes held, and lined up the two sides by the potentials at their atoms. The insulator's edges are medians over 6 cells of the glass alone, which PET-MAD quenched and r²SCAN relaxed. They are from PBE0 with 1/ε∞ of exact exchange, in one snapshot of PET-MAD's zero-point and 300 K vibrations. The channel's edges are HSE06's at r²SCAN's lattice, with the valence edge raised as spin–orbit coupling raises r²SCAN's. The code is our DFT code, but for the channel's lattice and spin–orbit shift and the glass's ε∞, which are VASP's.", "check_against_measurements": {"summary": "This method failed its check, against internal photoemission from one group on 12 channels and photoemission from seven groups on silicon. Between channels, a change in the insulator's conduction edge over the channel's valence edge was 0.68 eV off (root mean square), where 0.5 was allowed and predicting no change gives 0.70. A change of insulator was 0.69 eV off for electrons, against 0.64, and 0.87 for holes, against 0.92. Without silica, both were about twice as far off as predicting no change. Against internal photoemission, the conduction edges of insulators other than silica lay 0.5 eV too low on silicon, on average, and 0.5 eV too high on germanium. Barriers for holes were 0.7 eV too high on average, and Al₂O₃'s and HfO₂'s on silicon 0.9 to 2.3 eV too high. Nine of the alloy channels weren't compared, SiGe among them. The channel's gap, which the barrier for electrons subtracts, is unchecked, as are the density, the permittivity and the bonds.", "properties": {}}, "known_limit": "Where our DFT code holds a lanthanide's 4f shell in the core, it uses pslibrary's PAW files with an added f projector. That projector was set by agreement with VASP, so a repeat in VASP isn't wholly independent.", "caveats": ["The potential feels no long-range field, and it sets where the ions near the interface end up, and so the interface's dipole. Melting eight pairs again in r²SCAN moved their mean barriers by up to 0.7 eV, and the standard errors leave that out.", "A stack has a gap if r²SCAN gives it over 0.3 eV at its one k-point. The others are averaged in, and the mean is unsound if they are the majority.", "The learned potential treated Pr as La. DFT has Pr with its 4f shell in the core, so the edges leave out any 4f levels.", "By our own rule, a cell is partly crystallised if its cations' strongest Bragg peak is over half a perfect crystal's. Glassy ones have 0.15 to 0.4 of it, and some lie between.", "The hybrid's gaps of these glasses can miss those of real films by about 2 eV either way. Silica's is 9.9 eV against a measured 8.9 (Afanas'ev and Stesmans, 2000)."], "this_stack": {"electron_barrier_ev": 3.285, "hole_barrier_ev": 1.251, "r2scan_gap_at_one_k_point_ev": 0.129}, "mean_of_all_stacks": {"electron_barrier_ev": 2.487, "hole_barrier_ev": 2.048, "percent_with_a_gap": 80.0}, "partly_crystallised": false, "strongest_bragg_peak_of_the_cations": 0.213, "mean_atom_of_the_channel_faces": {"bonds_to_insulator_anions": 1.812, "bonds_to_insulator_cations": 0.0, "bonds_along_the_face": 0.125, "share_with_under_four_bonds": 0.062}, "largest_force_left_ev_angstrom": 0.486, "quench_ps": 13.8, "structure_from_learned_potential": {"lattice_angstrom": [[11.361, 0.0, 0.0], [0.0, 11.361, 0.0], [0.0, 0.0, 33.555]], "sites_fractional": [["Ge", 0.0066, 0.0115, 0.4213], ["Ge", 0.2227, 0.2199, 0.4211], ["Ge", 0.0261, 0.5206, 0.4227], ["Ge", 0.2357, 0.749, 0.4156], ["Ge", 0.5247, 0.9963, 0.4267], ["Ge", 0.7275, 0.2213, 0.4257], ["Ge", 0.518, 0.5459, 0.4227], ["Ge", 0.6877, 0.6926, 0.4207], ["Ge", 0.1228, 0.3695, 0.3801], ["Ge", 0.3763, 0.1113, 0.3846], ["Ge", 0.1181, 0.8818, 0.3766], ["Ge", 0.3741, 0.6273, 0.3771], ["Ge", 0.6117, 0.3711, 0.3873], ["Ge", 0.8682, 0.1247, 0.3803], ["Ge", 0.6256, 0.8646, 0.3799], ["Ge", 0.863, 0.6161, 0.3845], ["Ge", 0.9944, 0.249, 0.3385], ["Ge", 0.252, 0.0003, 0.338], ["Ge", 0.9904, 0.746, 0.3399], ["Ge", 0.2482, 0.4964, 0.3383], ["Ge", 0.4939, 0.2468, 0.3416], ["Ge", 0.7496, 0.9952, 0.3387], ["Ge", 0.4979, 0.7517, 0.3364], ["Ge", 0.7432, 0.4893, 0.341], ["Ge", 0.125, 0.125, 0.2963], ["Ge", 0.375, 0.375, 0.2963], ["Ge", 0.125, 0.625, 0.2963], ["Ge", 0.375, 0.875, 0.2963], ["Ge", 0.625, 0.125, 0.2963], ["Ge", 0.875, 0.375, 0.2963], ["Ge", 0.625, 0.625, 0.2963], ["Ge", 0.875, 0.875, 0.2963], ["Ge", 0.0, 0.0, 0.2539], ["Ge", 0.25, 0.25, 0.2539], ["Ge", 0.0, 0.5, 0.2539], ["Ge", 0.25, 0.75, 0.2539], ["Ge", 0.5, 0.0, 0.2539], ["Ge", 0.75, 0.25, 0.2539], ["Ge", 0.5, 0.5, 0.2539], ["Ge", 0.75, 0.75, 0.2539], ["Ge", 0.125, 0.375, 0.2116], ["Ge", 0.375, 0.125, 0.2116], ["Ge", 0.125, 0.875, 0.2116], ["Ge", 0.375, 0.625, 0.2116], ["Ge", 0.625, 0.375, 0.2116], ["Ge", 0.875, 0.125, 0.2116], ["Ge", 0.625, 0.875, 0.2116], ["Ge", 0.875, 0.625, 0.2116], ["Ge", 0.0, 0.25, 0.1693], ["Ge", 0.25, 0.0, 0.1693], ["Ge", 0.0, 0.75, 0.1693], ["Ge", 0.25, 0.5, 0.1693], ["Ge", 0.5, 0.25, 0.1693], ["Ge", 0.75, 0.0, 0.1693], ["Ge", 0.5, 0.75, 0.1693], ["Ge", 0.75, 0.5, 0.1693], ["Ge", 0.125, 0.125, 0.127], ["Ge", 0.375, 0.375, 0.127], ["Ge", 0.125, 0.625, 0.127], ["Ge", 0.375, 0.875, 0.127], ["Ge", 0.625, 0.125, 0.127], ["Ge", 0.875, 0.375, 0.127], ["Ge", 0.625, 0.625, 0.127], ["Ge", 0.875, 0.875, 0.127], ["Ge", 0.0036, 0.994, 0.0809], ["Ge", 0.264, 0.239, 0.0863], ["Ge", 0.0046, 0.4955, 0.0859], ["Ge", 0.2547, 0.7505, 0.0803], ["Ge", 0.5079, 0.9954, 0.0803], ["Ge", 0.7508, 0.2505, 0.0839], ["Ge", 0.5046, 0.5003, 0.0844], ["Ge", 0.7562, 0.7485, 0.0829], ["Ge", 0.1482, 0.3772, 0.049], ["Ge", 0.3926, 0.1344, 0.0382], ["Ge", 0.1343, 0.8737, 0.0332], ["Ge", 0.393, 0.6273, 0.0385], ["Ge", 0.6316, 0.3807, 0.0418], ["Ge", 0.8766, 0.1288, 0.0412], ["Ge", 0.6455, 0.876, 0.0357], ["Ge", 0.8868, 0.6203, 0.0428], ["Ge", 0.0299, 0.2501, 0.0093], ["Ge", 0.2429, 0.0378, 0.9941], ["Ge", 0.0384, 0.6994, 0.9974], ["Ge", 0.2689, 0.4848, 0.0001], ["Ge", 0.4731, 0.3103, 0.9998], ["Ge", 0.7743, 0.005, 0.99], ["Ge", 0.5333, 0.7372, 0.992], ["Ge", 0.7442, 0.5192, 0.9988], ["O", 0.1174, 0.1356, 0.9848], ["O", 0.2102, 0.5276, 0.8718], ["Ga", 0.3689, 0.46, 0.6456], ["O", 0.7817, 0.982, 0.8566], ["O", 0.3627, 0.7155, 0.8483], ["O", 0.8451, 0.0805, 0.5379], ["O", 0.9595, 0.3197, 0.8209], ["O", 0.8028, 0.4936, 0.515], ["Ga", 0.6294, 0.5338, 0.6988], ["O", 0.1861, 0.4772, 0.6304], ["O", 0.7191, 0.7809, 0.6235], ["Pr", 0.4147, 0.5046, 0.8265], ["O", 0.5486, 0.135, 0.8871], ["Pr", 0.8675, 0.66, 0.6101], ["O", 0.8663, 0.3503, 0.5968], ["Ga", 0.5358, 0.0648, 0.6679], ["Pr", 0.7026, 0.5524, 0.9002], ["O", 0.6567, 0.2562, 0.7995], ["Ga", 0.6803, 0.1103, 0.7352], ["O", 0.2931, 0.4465, 0.7006], ["O", 0.7373, 0.4945, 0.8228], ["O", 0.6031, 0.216, 0.7034], ["O", 0.9269, 0.5508, 0.8733], ["Pr", 0.3378, 0.6327, 0.9145], ["O", 0.5077, 0.9155, 0.47], ["O", 0.4444, 0.5724, 0.4677], ["Pr", 0.0607, 0.4773, 0.9203], ["Pr", 0.2861, 0.4387, 0.5084], ["Pr", 0.9063, 0.5715, 0.72], ["O", 0.8165, 0.7555, 0.7428], ["Pr", 0.6337, 0.9235, 0.8934], ["O", 0.362, 0.056, 0.5844], ["Pr", 0.2433, 0.0872, 0.6443], ["Pr", 0.424, 0.7501, 0.5074], ["O", 0.6412, 0.0951, 0.4429], ["O", 0.6265, 0.3638, 0.5833], ["O", 0.5515, 0.6749, 0.703], ["Pr", 0.9494, 0.8229, 0.9034], ["O", 0.2586, 0.8011, 0.4637], ["Ga", 0.5408, 0.4817, 0.5596], ["Pr", 0.7158, 0.3172, 0.6465], ["O", 0.606, 0.746, 0.804], ["O", 0.2507, 0.6493, 0.5292], ["O", 0.2781, 0.2954, 0.4606], ["O", 0.5061, 0.4383, 0.7668], ["O", 0.8844, 0.9635, 0.9553], ["O", 0.7499, 0.7449, 0.8865], ["O", 0.5147, 0.9159, 0.6388], ["O", 0.4721, 0.382, 0.5235], ["Pr", 0.4193, 0.2892, 0.7201], ["O", 0.9967, 0.6631, 0.6622], ["O", 0.3921, 0.0749, 0.6936], ["O", 0.4724, 0.9342, 0.8479], ["O", 0.9635, 0.6824, 0.9526], ["O", 0.3469, 0.6454, 0.6546], ["O", 0.2661, 0.5675, 0.784], ["O", 0.7535, 0.5465, 0.6609], ["Pr", 0.1452, 0.6735, 0.8263], ["O", 0.1707, 0.8758, 0.6295], ["O", 0.12, 0.0316, 0.7017], ["O", 0.4768, 0.7838, 0.9459], ["O", 0.6097, 0.951, 0.5567], ["Ga", 0.9056, 0.4676, 0.8262], ["Pr", 0.2774, 0.9278, 0.8836], ["O", 0.7301, 0.4583, 0.7348], ["O", 0.9905, 0.3233, 0.9657], ["O", 0.5983, 0.1443, 0.6233], ["O", 0.3663, 0.2894, 0.6412], ["Pr", 0.0744, 0.731, 0.5048], ["O", 0.0821, 0.1011, 0.5881], ["O", 0.3152, 0.1792, 0.7722], ["O", 0.6972, 0.7298, 0.4722], ["O", 0.2874, 0.1134, 0.859], ["Pr", 0.4799, 0.1395, 0.8213], ["Pr", 0.5367, 0.7024, 0.6284], ["Pr", 0.4345, 0.244, 0.5791], ["Pr", 0.8242, 0.1543, 0.8222], ["O", 0.7944, 0.2695, 0.4678], ["O", 0.8295, 0.1242, 0.7524], ["Pr", 0.0401, 0.1006, 0.5183], ["Pr", 0.1691, 0.2517, 0.824], ["O", 0.0855, 0.8958, 0.5413], ["Pr", 0.3308, 0.6532, 0.7258], ["O", 0.6709, 0.9939, 0.6921], ["O", 0.0446, 0.0922, 0.798], ["O", 0.5249, 0.4418, 0.6708], ["O", 0.4188, 0.5211, 0.5944], ["Ga", 0.6513, 0.196, 0.924], ["O", 0.5892, 0.0276, 0.7708], ["O", 0.9875, 0.307, 0.5267], ["O", 0.1122, 0.1188, 0.4418], ["O", 0.1236, 0.2801, 0.8938], ["O", 0.6018, 0.6277, 0.5469], ["O", 0.8433, 0.7556, 0.5348], ["O", 0.9315, 0.8831, 0.6187], ["Pr", 0.2634, 0.9776, 0.7526], ["O", 0.5021, 0.5394, 0.8904], ["O", 0.6651, 0.0595, 0.9568], ["O", 0.1562, 0.5984, 0.9828], ["Ga", 0.0631, 0.9384, 0.5935], ["Pr", 0.7738, 0.2846, 0.5388], ["O", 0.0191, 0.4043, 0.7102], ["Ga", 0.4583, 0.8038, 0.8155], ["O", 0.959, 0.5799, 0.7901], ["Ga", 0.0582, 0.9593, 0.8274], ["O", 0.0403, 0.5082, 0.4749], ["O", 0.4105, 0.8259, 0.7625], ["Pr", 0.9798, 0.1555, 0.9208], ["O", 0.2412, 0.308, 0.556], ["Ga", 0.66, 0.4081, 0.7821], ["Pr", 0.741, 0.9329, 0.507], ["O", 0.6394, 0.6253, 0.9767], ["Pr", 0.6225, 0.8387, 0.7377], ["O", 0.0567, 0.0011, 0.8818], ["Ga", 0.4702, 0.94, 0.586], ["O", 0.795, 0.4657, 0.954], ["O", 0.95, 0.9536, 0.4657], ["O", 0.3714, 0.3208, 0.8475], ["O", 0.0263, 0.572, 0.5572], ["O", 0.9757, 0.8188, 0.8302], ["Pr", 0.0312, 0.8497, 0.6866], ["O", 0.5333, 0.2846, 0.9505], ["O", 0.1269, 0.2518, 0.661], ["Pr", 0.7496, 0.985, 0.6219], ["O", 0.7938, 0.2268, 0.9012], ["Pr", 0.805, 0.7207, 0.8132], ["Pr", 0.0698, 0.323, 0.596], ["Pr", 0.9785, 0.1882, 0.7103], ["Ga", 0.9622, 0.4673, 0.5215], ["O", 0.2955, 0.0399, 0.9451], ["O", 0.2778, 0.4401, 0.9492], ["Pr", 0.2262, 0.6736, 0.6026], ["O", 0.1107, 0.6543, 0.4251], ["O", 0.1571, 0.7631, 0.8962], ["O", 0.8507, 0.1577, 0.6603], ["O", 0.2035, 0.8932, 0.8151], ["Pr", 0.3393, 0.2489, 0.9106], ["Ga", 0.1504, 0.4062, 0.6796], ["O", 0.1792, 0.7922, 0.7253], ["O", 0.4063, 0.7904, 0.576], ["Ga", 0.7411, 0.6416, 0.5183]]}, "structure_after_r2scan": {"lattice_angstrom": [[11.361, 0.0, 0.0], [0.0, 11.361, 0.0], [0.0, 0.0, 33.555]], "sites_fractional": [["Ge", 0.0064, 0.0158, 0.4236], ["Ge", 0.2201, 0.224, 0.4237], ["Ge", 0.0273, 0.5244, 0.4268], ["Ge", 0.2344, 0.7516, 0.4193], ["Ge", 0.5239, 0.9977, 0.4297], ["Ge", 0.7262, 0.2246, 0.4282], ["Ge", 0.515, 0.5471, 0.4242], ["Ge", 0.6823, 0.6941, 0.4227], ["Ge", 0.1206, 0.3729, 0.3817], ["Ge", 0.3738, 0.114, 0.3862], ["Ge", 0.1173, 0.8832, 0.378], ["Ge", 0.37, 0.6289, 0.378], ["Ge", 0.6113, 0.373, 0.3871], ["Ge", 0.8678, 0.1276, 0.381], ["Ge", 0.6234, 0.8666, 0.381], ["Ge", 0.8629, 0.6191, 0.387], ["Ge", 0.9952, 0.2504, 0.3391], ["Ge", 0.2521, 0.0007, 0.3389], ["Ge", 0.9906, 0.7456, 0.3413], ["Ge", 0.2469, 0.4965, 0.3392], ["Ge", 0.4942, 0.2464, 0.3423], ["Ge", 0.749, 0.9959, 0.3398], ["Ge", 0.4972, 0.7513, 0.3372], ["Ge", 0.745, 0.4919, 0.3418], ["Ge", 0.125, 0.125, 0.2963], ["Ge", 0.375, 0.375, 0.2963], ["Ge", 0.125, 0.625, 0.2963], ["Ge", 0.375, 0.875, 0.2963], ["Ge", 0.625, 0.125, 0.2963], ["Ge", 0.875, 0.375, 0.2963], ["Ge", 0.625, 0.625, 0.2963], ["Ge", 0.875, 0.875, 0.2963], ["Ge", 0.0, 0.0, 0.2539], ["Ge", 0.25, 0.25, 0.2539], ["Ge", 0.0, 0.5, 0.2539], ["Ge", 0.25, 0.75, 0.2539], ["Ge", 0.5, 0.0, 0.2539], ["Ge", 0.75, 0.25, 0.2539], ["Ge", 0.5, 0.5, 0.2539], ["Ge", 0.75, 0.75, 0.2539], ["Ge", 0.125, 0.375, 0.2116], ["Ge", 0.375, 0.125, 0.2116], ["Ge", 0.125, 0.875, 0.2116], ["Ge", 0.375, 0.625, 0.2116], ["Ge", 0.625, 0.375, 0.2116], ["Ge", 0.875, 0.125, 0.2116], ["Ge", 0.625, 0.875, 0.2116], ["Ge", 0.875, 0.625, 0.2116], ["Ge", 0.0, 0.25, 0.1693], ["Ge", 0.25, 0.0, 0.1693], ["Ge", 0.0, 0.75, 0.1693], ["Ge", 0.25, 0.5, 0.1693], ["Ge", 0.5, 0.25, 0.1693], ["Ge", 0.75, 0.0, 0.1693], ["Ge", 0.5, 0.75, 0.1693], ["Ge", 0.75, 0.5, 0.1693], ["Ge", 0.125, 0.125, 0.127], ["Ge", 0.375, 0.375, 0.127], ["Ge", 0.125, 0.625, 0.127], ["Ge", 0.375, 0.875, 0.127], ["Ge", 0.625, 0.125, 0.127], ["Ge", 0.875, 0.375, 0.127], ["Ge", 0.625, 0.625, 0.127], ["Ge", 0.875, 0.875, 0.127], ["Ge", 0.0031, 0.9943, 0.0824], ["Ge", 0.259, 0.2446, 0.0863], ["Ge", 0.002, 0.4956, 0.087], ["Ge", 0.2537, 0.7514, 0.0817], ["Ge", 0.5086, 0.9945, 0.0815], ["Ge", 0.7526, 0.2495, 0.0856], ["Ge", 0.5005, 0.4995, 0.0837], ["Ge", 0.7512, 0.7523, 0.084], ["Ge", 0.135, 0.3738, 0.0481], ["Ge", 0.3781, 0.1219, 0.04], ["Ge", 0.1305, 0.8738, 0.0351], ["Ge", 0.3852, 0.6282, 0.0388], ["Ge", 0.6421, 0.3853, 0.0425], ["Ge", 0.8777, 0.1288, 0.0435], ["Ge", 0.6428, 0.879, 0.0354], ["Ge", 0.8819, 0.6234, 0.0462], ["Ge", 0.0231, 0.2429, 0.0072], ["Ge", 0.2341, 0.0319, 0.9934], ["Ge", 0.0243, 0.709, 0.0004], ["Ge", 0.2429, 0.5006, 0.0031], ["Ge", 0.5236, 0.2483, 0.004], ["Ge", 0.7684, 0.0195, 0.9923], ["Ge", 0.5284, 0.7379, 0.994], ["Ge", 0.748, 0.5291, 0.9988], ["O", 0.1171, 0.134, 0.9844], ["O", 0.2042, 0.5234, 0.8759], ["Ga", 0.3631, 0.4614, 0.6491], ["O", 0.7934, 0.015, 0.8728], ["O", 0.3545, 0.7215, 0.8527], ["O", 0.8363, 0.0884, 0.5393], ["O", 0.9464, 0.3139, 0.8321], ["O", 0.8032, 0.4984, 0.5172], ["Ga", 0.62, 0.5295, 0.7039], ["O", 0.1751, 0.4755, 0.6324], ["O", 0.7257, 0.7584, 0.6226], ["Pr", 0.3983, 0.5044, 0.8297], ["O", 0.5288, 0.1351, 0.8919], ["Pr", 0.8636, 0.6113, 0.6155], ["O", 0.8684, 0.3942, 0.5982], ["Ga", 0.531, 0.0613, 0.6699], ["Pr", 0.6945, 0.5581, 0.9005], ["O", 0.6381, 0.2645, 0.8083], ["Ga", 0.6753, 0.1092, 0.7364], ["O", 0.2818, 0.4451, 0.7047], ["O", 0.7281, 0.4985, 0.829], ["O", 0.5931, 0.2126, 0.7052], ["O", 0.92, 0.5554, 0.8766], ["Pr", 0.3291, 0.632, 0.9171], ["O", 0.5113, 0.9217, 0.474], ["O", 0.444, 0.5696, 0.4693], ["Pr", 0.0505, 0.4661, 0.9197], ["Pr", 0.2878, 0.4411, 0.5115], ["Pr", 0.8965, 0.5604, 0.7241], ["O", 0.8081, 0.7496, 0.7469], ["Pr", 0.6261, 0.9291, 0.8951], ["O", 0.362, 0.0556, 0.5882], ["Pr", 0.2381, 0.0849, 0.6464], ["Pr", 0.4293, 0.7481, 0.5107], ["O", 0.6427, 0.0959, 0.4434], ["O", 0.6236, 0.3594, 0.5853], ["O", 0.5486, 0.6747, 0.7049], ["Pr", 0.9385, 0.8317, 0.905], ["O", 0.2643, 0.8048, 0.466], ["Ga", 0.54, 0.4795, 0.5607], ["Pr", 0.7024, 0.313, 0.649], ["O", 0.6032, 0.7506, 0.8082], ["O", 0.2537, 0.6476, 0.5303], ["O", 0.275, 0.3011, 0.4624], ["O", 0.4908, 0.4416, 0.7707], ["O", 0.8756, 0.9823, 0.9571], ["O", 0.74, 0.755, 0.889], ["O", 0.5196, 0.9096, 0.6408], ["O", 0.4731, 0.3774, 0.5252], ["Pr", 0.4081, 0.2862, 0.721], ["O", 0.9852, 0.6461, 0.6674], ["O", 0.3865, 0.0683, 0.6958], ["O", 0.4683, 0.937, 0.8507], ["O", 0.9342, 0.7098, 0.9599], ["O", 0.3448, 0.6342, 0.6571], ["O", 0.2566, 0.5772, 0.7879], ["O", 0.7484, 0.5249, 0.6674], ["Pr", 0.1348, 0.6752, 0.8305], ["O", 0.1685, 0.8653, 0.6282], ["O", 0.112, 0.0266, 0.7028], ["O", 0.4711, 0.7848, 0.9486], ["O", 0.6107, 0.9408, 0.5597], ["Ga", 0.8956, 0.4636, 0.8311], ["Pr", 0.2698, 0.9239, 0.8839], ["O", 0.7178, 0.4667, 0.7431], ["O", 0.9708, 0.3089, 0.9647], ["O", 0.5884, 0.14, 0.6249], ["O", 0.3604, 0.2891, 0.6452], ["Pr", 0.0699, 0.733, 0.508], ["O", 0.0847, 0.1033, 0.5894], ["O", 0.3096, 0.1746, 0.7745], ["O", 0.6776, 0.7301, 0.4739], ["O", 0.2763, 0.1117, 0.8606], ["Pr", 0.4681, 0.1407, 0.8226], ["Pr", 0.5357, 0.6995, 0.6302], ["Pr", 0.4306, 0.2462, 0.5831], ["Pr", 0.8115, 0.1589, 0.8205], ["O", 0.7892, 0.2745, 0.4705], ["O", 0.8213, 0.1494, 0.7519], ["Pr", 0.0315, 0.1031, 0.5207], ["Pr", 0.1604, 0.2443, 0.8251], ["O", 0.0788, 0.9027, 0.5419], ["Pr", 0.333, 0.6495, 0.7285], ["O", 0.6671, 0.9906, 0.6952], ["O", 0.0236, 0.0952, 0.8043], ["O", 0.5167, 0.4378, 0.6758], ["O", 0.4193, 0.5175, 0.5961], ["Ga", 0.6392, 0.2073, 0.9218], ["O", 0.6041, 0.0298, 0.7777], ["O", 0.9841, 0.3108, 0.5304], ["O", 0.11, 0.1231, 0.4444], ["O", 0.1168, 0.279, 0.8967], ["O", 0.5998, 0.6265, 0.5478], ["O", 0.848, 0.7621, 0.5271], ["O", 0.9318, 0.9023, 0.6243], ["Pr", 0.2583, 0.969, 0.7517], ["O", 0.4942, 0.54, 0.8931], ["O", 0.653, 0.0883, 0.9645], ["O", 0.1324, 0.6006, 0.9829], ["Ga", 0.0596, 0.9402, 0.5947], ["Pr", 0.7743, 0.2919, 0.542], ["O", 0.0096, 0.3917, 0.7132], ["Ga", 0.4539, 0.8046, 0.8185], ["O", 0.9537, 0.5692, 0.794], ["Ga", 0.0484, 0.9587, 0.8301], ["O", 0.0423, 0.5059, 0.4784], ["O", 0.4104, 0.8271, 0.7654], ["Pr", 0.9506, 0.1552, 0.9139], ["O", 0.2392, 0.3139, 0.5594], ["Ga", 0.6432, 0.4126, 0.7882], ["Pr", 0.738, 0.9349, 0.5079], ["O", 0.6323, 0.6247, 0.9799], ["Pr", 0.6201, 0.8355, 0.7414], ["O", 0.0573, 0.9971, 0.8853], ["Ga", 0.4689, 0.9387, 0.5886], ["O", 0.7992, 0.4775, 0.9546], ["O", 0.9462, 0.9597, 0.4671], ["O", 0.358, 0.3187, 0.8493], ["O", 0.0266, 0.5849, 0.5591], ["O", 0.9627, 0.82, 0.8335], ["Pr", 0.0343, 0.8379, 0.6841], ["O", 0.5186, 0.2891, 0.9545], ["O", 0.1248, 0.2499, 0.6625], ["Pr", 0.7402, 0.9708, 0.6234], ["O", 0.7739, 0.2596, 0.9017], ["Pr", 0.8009, 0.71, 0.8146], ["Pr", 0.0695, 0.32, 0.5987], ["Pr", 0.9704, 0.1811, 0.7061], ["Ga", 0.9617, 0.472, 0.5262], ["O", 0.2983, 0.0318, 0.9468], ["O", 0.2776, 0.4372, 0.9571], ["Pr", 0.2287, 0.6679, 0.6027], ["O", 0.1083, 0.6599, 0.4297], ["O", 0.1482, 0.7596, 0.9006], ["O", 0.8411, 0.1641, 0.6558], ["O", 0.1917, 0.8918, 0.8162], ["Pr", 0.3242, 0.2457, 0.9114], ["Ga", 0.1407, 0.4058, 0.6821], ["O", 0.188, 0.7887, 0.724], ["O", 0.4064, 0.7879, 0.5785], ["Ga", 0.7397, 0.646, 0.5195]]}, "definitions": "The barrier for holes is the channel's valence edge less the insulator's, and that for electrons is the insulator's conduction edge less the channel's. By our own rule, the glass's valence edge passes over one filled level for every 20 anions, which in oxides usually puts it 0.2 to 0.7 eV under the highest, and with nitrogen can put it further. Its conduction edge passes over up to as many empty levels that are spread over fewer than ten atoms.", "run_times": ["r²SCAN and HSE06 on the channel's crystal in our DFT code (8 atoms): 44 s on 16 vCPUs (Intel Xeon).", "melt, quench and vibrations of the glass with PET-MAD, 6 runs (100 atoms): 1,234 to 2,004 s each on 4 vCPUs (AMD EPYC, Intel Xeon).", "r²SCAN relaxation of the glass in our DFT code, 6 runs (100 atoms): 270 to 1,003 s each on 16 vCPUs (AMD EPYC, Intel Xeon).", "levels of the glass in our DFT code, once with HSE06 and twice with dielectric-dependent PBE0, 6 runs (100 atoms): 258 to 734 s each on 16 vCPUs (AMD EPYC, Intel Xeon).", "melt and quench of the insulator on the channel with PET-MAD, 10 runs (229 atoms): 833 to 2,059 s each on 16 vCPUs (AMD EPYC, Intel Xeon).", "r²SCAN relaxation of the stack in our DFT code, 10 runs (229 atoms): 389 to 681 s each on 16 vCPUs (AMD EPYC, Intel Xeon)."]}